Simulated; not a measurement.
{"formula": "Tl3Cr2Cl7", "space_group": "I4/mmm", "property": "orbital make-up of the electronic states", "method": {"name": "r²SCAN+U+rVV10 (U = 1 eV on Cr), with Löwdin's projections of the states", "program": "our DFT code", "known_error": "In our tests on eleven compounds of Cr to Ni, VASP's U, which acts on other orbitals than our DFT code's, gave the d states 1 to 9 points more of the valence edge, in one made the lowest empty state another band's, and moved the d states' centre up by up to 0.4 eV and the anion's p down by up to 0.6 in the five where those were compared, while another choice of orbitals often changes a share by 10 to 60% of itself."}, "notes": ["Our DFT code projects the states on free atoms' orbitals, made orthogonal by Löwdin's method, and our own script averages over energy, so counts and shares are approximate.", "A shell's centre is the mean energy of the middle 80% of its filled states, over all its element's atoms, and its marks are the means around their 10% and 90% points. Its count includes its share of the bonds, so a formally empty shell has one too.", "Energies are from the Fermi level, and states are counted down to −17 eV. A shell may have gaps between its marks, so its centre is a mean and needn't be a level. Weight in a distant band can pull a mark far out, and the centre too.", "The U lowers the filled states of the shell that it acts on and raises the empty ones, so these figures depend on its size.", "Densities of states are of both spins, and are converged to about 5%, except beside narrow peaks and in dips. Those at the Fermi level are averaged over about 0.1 eV, so beside a steep edge they take in its tail.", "The rest of the states lies in shells that aren't named, such as most elements' outer s, or in no orbital, as between the atoms. Most metals' empty p shells aren't projected on, so their neighbours' counts and shares take in part of that weight.", "These states are calculated without spin–orbit coupling, which would split Tl 6p.", "The remaining notes are on the crystal's structure and ground state.", "r²SCAN+U+rVV10 can choose the wrong magnetic order, or give one to a crystal that really has none."], "caution": "The crystal's structure or ground state is in some doubt; see the notes after the results.", "structure": {"cell": {"a": 4.913, "c": 25.44}, "sites": [["Tl", "2a", 0, 0, 0], ["Tl", "4e", 0, 0, 0.1825], ["Cr", "4e", 0, 0, 0.4026], ["Cl", "2b", 0, 0, 0.5], ["Cl", "4e", 0, 0, 0.3058], ["Cl", "8g", 0, 0.5, 0.095]], "relaxed_in": "r²SCAN+U+rVV10 (U = 1 eV on Cr)", "starting_structure": "a calculated one from the Alexandria database"}, "values": {"filled_shells": {"Tl 6s": {"electrons_per_atom": 2.0, "centre_eV": -5.21, "lower_mark_eV": -6.8, "upper_mark_eV": -2.9}, "Tl 6p": {"electrons_per_atom": 0.7, "centre_eV": null, "lower_mark_eV": null, "upper_mark_eV": -3.0}, "Cr 3d": {"electrons_per_atom": 4.6, "centre_eV": -2.58, "lower_mark_eV": -5.7, "upper_mark_eV": -0.6}, "Cl 3p": {"electrons_per_atom": 5.5, "centre_eV": -4.35, "lower_mark_eV": -6.3, "upper_mark_eV": -2.9}}, "states_at_the_fermi_level_per_eV_per_atom": 0.16, "mean_states_per_eV_per_atom_in_ranges_from_the_fermi_level": {"−1.5 to 0 eV": 0.11, "−0.3 to 0 eV": 0.19, "0 to 0.3 eV": 0.13, "0 to 1.5 eV": 0.11}, "shares_at_the_fermi_level_percent": {"Cr 3d": 71, "Cl 3p": 19, "Tl 6p": 1, "the rest": 8}, "states_at_the_fermi_level_per_eV_per_atom_of_its_element": {"Tl 6s": 0.003, "Tl 6p": 0.008, "Cr 3d": 0.68, "Cl 3p": 0.053}}, "ground_state": {"method": "r²SCAN+U+rVV10", "program": "our DFT code", "energy_above_hull_meV_per_atom": 22, "magnetic_order": "ferromagnetic", "kind_of_order_is_decided_in_this_method": false}, "notes_on_the_results": {"notes": ["Part of Tl 6p lies far down, among the s bands, which pull its lower mark down to −16.4 eV, and can pull its centre too, which comes out at −6.11 eV, so neither is given as a value.", "Within 1.5 eV of the Fermi level the density of states, per eV and atom and averaged over about 0.1 eV, is highest (0.21) at −0.10 eV. It stays above half of that from −0.88 to +0.53 eV. Unaveraged, it is under 0.002, as in a gap or a very light band, from about −1.45 to −1.05 eV.", "The remaining notes are on the crystal's structure and ground state.", "The magnetic order is undecided, since the lowest states are too close to rank with confidence.", "The Cr ions lie on a symmetry axis and, by a rough count from the net moment, may have their d level partly filled, and no run started from a Jahn–Teller distortion that alternates from ion to ion. So r²SCAN+U+rVV10 could have missed a gap that needs such a distortion, or an order of the orbitals or charges.", "The electrons with a U may settle in several states, and this is the lowest that a search found in this cell.", "The crystal comes out as a metal with its U, which suits insulators: a U favours moments, and an order of charges or orbitals that would open a gap can be missed."]}, "run_times": {"this_property": ["Our DFT code, r²SCAN+U+rVV10 single point with density of states (12 atoms, 8×8×8 k-mesh, 14×14×14 k-mesh for the density of states, spin-polarised): 1.7 min on 16 vCPUs (Intel Xeon)."]}}